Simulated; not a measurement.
{"formula": "NaYb2OsO6", "space_group": "Pmn2_1", "property": "relaxed structure and formation energy", "method": {"name": "r²SCAN", "program": "our DFT code", "known_error": "On oxides and halides in our tests, it missed measured formation enthalpies by 0.07 eV per atom and volumes by 1% on average. Its competing phases and elements may have used any of our builds. Put on one zero, their energies agreed within 0.13 meV per atom in nine of ten, but about one magnetic run in fifty ended in another state."}, "notes": ["DFT took every step of the relaxation. No distortion of lower symmetry was looked for, except any that an order of spins or orbitals brings, so the crystal may be unstable against one.", "The values with spin–orbit coupling rest on a further run, with no atom moved and the spins started along c. All the others leave it out. In our tests on six compounds, our DFT code and VASP differed by 0.01 eV per atom on average in the coupling's effect on the formation energy.", "The hull is built from a list of measured and predicted phases of these elements, in the same method. Most of those were relaxed by a learned potential and then loosely by DFT, which in a few left the potential's cell as it was.", "In our tests the cohesive energies of 22 transition metals missed by 0.4 eV per atom on average, and a compound carries its elements' errors in proportion.", "A label such as O1 counts that element's sites, in the structure's order.", "The formation energy is relative to bcc Na, fcc Yb, hcp Os and O₂ molecules.", "r²SCAN binds trivalent Yb too weakly, by about 0.6 eV for each Yb atom beyond its usual error, and divalent YbCl₂ by 0.4, in our tests against measurement. It also puts Yb's filled 4f levels too high, which narrows the gap of a compound of divalent Yb or closes it.", "Beside the open 4f shell of trivalent Ce, Eu or Yb, the gap in r²SCAN usually opens at the 4f levels, and was 4 to 8 times too narrow in our tests on five oxides.", "The magnetic orders were compared without spin–orbit coupling, which is strong on Os, and can change which is lowest.", "r²SCAN can choose the wrong magnetic order, or give one to a crystal that really has none."], "values": {"formation_energy_eV_per_atom": -2.435, "energy_above_hull_meV_per_atom": 22, "cohesive_energy_eV_per_atom": 5.46, "band_gap_eV": 0.29, "gap_is_direct": false, "least_direct_gap_eV": 0.31, "density_g_per_cm3": 8.18, "volume_Å3_per_atom": 13.3, "magnetic_order": "ferrimagnetic", "kind_of_order_is_decided_in_this_method": true, "net_moment_μB_per_formula_unit": 1.0, "formation_energy_with_spin_orbit_eV_per_atom": -2.457, "band_gap_with_spin_orbit_eV": 0.23, "dimensions_of_bonding": 3, "is_polar": true, "nearest_neighbours_Å": {"Os–O": 1.92, "Na–O": 2.14, "Yb–O": 2.2}, "neighbours": {"Na": "4 O (1 at 2.14, 1 at 2.16 and 2 at 2.43 Å, the nearest two 155° apart) [NaO₄, with angles of 68, 87, 113 and 155°]", "Yb": "6 O at 2.20 to 2.32 Å [YbO₆ octahedron, angles 72 to 112°]", "Os": "6 O at 1.92 to 1.98 Å [OsO₆ octahedron, angles 87 to 94°]", "O1 and O2": "1 Os at 1.92 to 1.94 Å, 1 Na at 2.14 to 2.16 Å and 2 Yb at 2.26 to 2.32 Å", "O3": "1 Os at 1.98 Å, 2 Yb at 2.21 and 2.27 Å and 1 Na at 2.43 Å", "O4": "1 Os at 1.97 Å and 2 Yb at 2.20 and 2.24 Å"}, "shortest_distances_of_other_pairs_Å": {"Yb–Os": 3.22, "Na–Yb": 3.24, "Na–Os": 3.44, "Yb–Yb": 3.63}, "lowest_mixture_of_other_formulas": [{"formula": "Yb2O3", "space_group": "Ia-3", "share_of_atoms": 0.5, "formation_energy_eV_per_atom": -3.469, "structure_is_from": "the Materials Project"}, {"formula": "NaOsO3", "space_group": "P2_1/m", "share_of_atoms": 0.5, "formation_energy_eV_per_atom": -1.445, "structure_is_from": "our own calculations"}], "energy_above_that_mixture_meV_per_atom": 22, "lower_form_from_a_second_start": {"space_group": "P2_1/c", "cell": {"a": 5.366, "b": 5.734, "c": 9.321, "beta": 122.42}, "sites": [["Na", "2a", 0, 0, 0], ["Yb", "4e", 0.2076, 0.0669, 0.7331], ["Os", "2d", 0.5, 0, 0.5], ["O", "4e", 0.1517, 0.1733, 0.4506], ["O", "4e", 0.2454, 0.7237, 0.406], ["O", "4e", 0.419, 0.0799, 0.2756]]}}, "structure": {"cell": {"a": 8.857, "b": 5.626, "c": 5.34}, "sites": [["Na", "2a", 0, 0.2176, 0], ["Yb", "4b", 0.2051, 0.7453, 0.0744], ["Os", "2a", 0, 0.7584, 0.576], ["O", "2a", 0, 0.5827, 0.8892], ["O", "2a", 0, 0.9273, 0.2635], ["O", "4b", 0.1537, 0.9676, 0.7308], ["O", "4b", 0.1583, 0.5532, 0.4346]], "relaxed_in": "r²SCAN", "before_relaxation": {"source": "a guess, made by putting other elements into another crystal's structure, and relaxing or resizing it with learned potentials", "space_group": "P2_1/c", "cell": {"a": 5.391, "b": 5.655, "c": 10.005, "beta": 120.64}, "sites": [["Na", "2a", 0, 0, 0], ["Yb", "4e", 0.1974, 0.0266, 0.7094], ["Os", "2d", 0.5, 0, 0.5], ["O", "4e", 0.1724, 0.1714, 0.4835], ["O", "4e", 0.2116, 0.7468, 0.8678], ["O", "4e", 0.4601, 0.1557, 0.3134]]}}, "notes_on_the_results": {"notes": ["The crystal's relaxation began in space group P2_1/c with 20 atoms in the primitive cell, and didn't keep that symmetry.", "Through its 4 O, Na shares edges with 2 Yb and 1 Os, and corners with 4 Yb and 2 Os. Through its 6 O, Yb shares edges with 1 Na, 1 Yb and 2 Os, and corners with 2 Na, 4 Yb (Yb–O–Yb 124 to 127°) and 2 Os. Through its 6 O, Os shares edges with 1 Na and 4 Yb, and corners with 2 Na and 4 Yb.", "Started from a learned potential's guess instead, DFT relaxes the crystal into another form, with space group P2_1/c and 12.10 Å³ per atom, which is 5 meV per atom lower. That form is ferrimagnetic, with moments of up to 1.22 μB within atomic spheres.", "Neighbours in that form: Na has 6 O (2 at 2.19, 2 at 2.32 and 2 at 2.38 Å) [NaO₆ octahedron, angles 80 to 100°]. Yb has 7 O at 2.21 to 2.66 Å [1 more O at 3.19 Å]. Os has 6 O (2 at 1.94, 2 at 1.95 and 2 at 1.96 Å) [OsO₆ octahedron]. O1 has 1 Os at 1.94 Å, 1 Na at 2.19 Å and 3 Yb (1 at 2.24, 1 at 2.56 and 1 at 2.66 Å). O2 has 1 Os at 1.96 Å, 2 Yb at 2.25 and 2.38 Å and 1 Na at 2.32 Å. O3 has 1 Os at 1.95 Å, 2 Yb at 2.21 and 2.25 Å and 1 Na at 2.38 Å. The shortest Na–Yb distance is 3.09 Å, Yb–Os 3.23 Å, Yb–Yb 3.75 Å and Na–Os 3.93 Å.", "The other values and the later notes are of the crystal, and not of that form.", "Another structure of this formula, one built by analogy with a form of NaNd₂OsO₆, in space group Pnnm, lies 4 meV per atom above the crystal, which counts as a tie, and has nearly the same volume.", "The band gap is indirect, from the zone-boundary point k = (0.5, 0, 0.5) to a point near k = (0.04, 0, 0.3). Both edges of the gap belong to the majority spin. The least direct gap within one spin lies at the zone-boundary point k = (0.5, 0, 0.5). Here k is in the reciprocal axes of the conventional cell.", "Spin–orbit coupling changes the gap by at most a third, and on average narrows the direct gaps by under a third of the least one, so the bands are taken not to be inverted by it."]}, "run_times": {"relaxation_and_ground_state": ["The learned potential PET-MAD, first guess at the structure, which DFT may not use (20 atoms): 10 s on 4 vCPUs (Intel Xeon).", "Our DFT code, r²SCAN single point, 6 runs (20 atoms): from 26 s (90 k-points, light settings) to 70 s (36 k-points, spin-polarised) on 4 vCPUs (Intel Xeon), summing to 4.3 min.", "Our DFT code, r²SCAN single point, 58 runs (spin-polarised): from 9 s (20 atoms, 90 k-points, light settings) to 2.8 min (40 atoms, 90 k-points) on 16 vCPUs, summing to 34 min.", "Our DFT code, r²SCAN relaxation, 18 runs: from 22 s (20 atoms, 180 k-points, spin-polarised, 2 steps) to 4.0 min (40 atoms, 84 k-points, spin-polarised, 7 steps) on 16 vCPUs (Intel Xeon), summing to 30 min.", "Our DFT code, r²SCAN single point with band energies, 3 runs (20 atoms, spin-polarised): from 24 s (48 k-points, bands at 18 k-points) to 88 s (150 k-points, bands at 148 k-points) on 16 vCPUs (Intel Xeon), summing to 3.0 min.", "Our DFT code, r²SCAN+SOC single point with band energies, 2 runs (20 atoms, 48 k-points): 56 s (bands at 18 k-points) and 91 s (with a search for the band edges over many further k-points) on 16 vCPUs (Intel Xeon).", "Together these used 19 vCPU-hours."]}}